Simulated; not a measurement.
{"material": "amorphous Ge₁₉Se₄₇S₂₂Te₁₂", "family": "selector and phase-change alloys", "design": {"base": "Se", "second": "Te", "second_percent": 12, "third": "Ge", "third_percent": 19, "fourth": "S", "fourth_percent": 22}, "nominal_atomic_percent": {"Ge": 19.0, "S": 22.0, "Se": 47.0, "Te": 12.0}, "method": "One cell of this glass, which learned potentials quenched from the melt and DFT then relaxed. One cell's values scatter about the glass's. The melts were cooled under a load, which was chosen to bring six trial glasses near their measured densities. So fast a quench leaves more disorder than a real glass has, and the composition may really crystallise or unmix. VASP then calculated the cells in r²SCAN+rVV10 at one k-point, without spin. A learned potential proposes how the ions follow a strain or a field, and directions in which it slides are pinned. That can leave one cell's modulus a fifth too high. The moduli are Voigt's averages, an upper bound. Neighbours are counted within 0.4 Å of the sum of their covalent radii but not across four-membered rings, and their means are over the atoms. The mean bond length averages each kind of bond's median. The formation energy is from the elements' crystals and molecules, with no correction. The electrons' responses are plain r²SCAN's. The spectrum is of independent electrons on a finer mesh, with the empty bands raised by HSE06's shift. Tauc's line is fitted where α is 100,000 to 400,000 per cm. The index is at 1550 nm, from that spectrum alone. The index leaves out the defects' absorption, below the Tauc gap or under 0.25 eV in r²SCAN. A nearly gapless cell's index can be a fifth from the others'.", "check_against_measurements": {"summary": "Against measurements on chalcogenide films and glasses, this method's mean error, and its root-mean-square error in a change, were: density 3% low and 4% (32 cases, and 1 with no value); Young's modulus 14% low and 20% (32 cases); index 7% high and 11% (18 cases); dielectric constant κ 4% high and 24% (8 cases, and 2 with no value); Tauc gap 22% low and 29% (27 cases). Over amorphous materials of all sorts, they were 1% high and 2% for 50 bond lengths, and 1% high and 13% for 53 coordination numbers. Between like materials the Tauc gap did no better than predicting no change. There were too few cases to judge dielectric constant κ. No formation energy or thermal conductivity was compared.", "properties": {"density": {"bar": "met", "least_change_taken_as_resolved": "10%"}, "Young's modulus": {"bar": "missed, with an error in a change of 20%, against a bar of 13% and 44% for predicting no change", "least_change_taken_as_resolved": "22%"}, "refractive index": {"bar": "missed, with an error in a change of 11%, against a bar of 3.5% and 22% for predicting no change", "least_change_taken_as_resolved": "13%"}, "mean bond length": {"bar": "missed, with an error in a change of 2.7% among films, against a bar of 2% and 22% for predicting no change", "least_change_taken_as_resolved": "4%"}, "mean coordination number": {"bar": "missed, with an error in a change of 13% (15% among films), against a bar of 10% and 69% for predicting no change", "least_change_taken_as_resolved": "17%"}}, "failed": {"Tauc gap, between like materials": "an error in a change of 29%, against a bar of 9% and 24% for predicting no change"}}, "atoms_in_the_cell": {"Ge": 19, "S": 22, "Se": 47, "Te": 12}, "density_g_per_cm3": 3.915, "youngs_modulus_gpa": 13.826, "mean_coordination": 2.38, "mean_bond_length_angstrom": 2.36, "formation_energy_ev_per_atom": -0.105, "static_dielectric_constant": 7.698, "refractive_index": 2.472, "tauc_gap_ev": 1.603, "bulk_modulus_gpa": 9.913, "shear_modulus_gpa": 5.454, "electronic_dielectric_constant": 6.055, "hse06_gap_between_levels_at_gamma_ev": 1.941, "failures": [], "structure_from_the_learned_potential": {"cubic_cell_side_angstrom": 14.522, "positions_angstrom": {"Ge": [[2.514, 11.727, 9.287], [14.15, 9.211, 4.286], [0.521, 11.387, 1.638], [6.418, 5.453, 2.297], [9.251, 9.644, 7.548], [5.464, 8.074, 0.468], [4.652, 0.143, 9.855], [13.473, 13.437, 13.73], [13.721, 14.358, 2.759], [2.748, 14.063, 3.173], [7.814, 12.341, 0.823], [11.472, 7.954, 12.77], [6.224, 13.61, 3.296], [11.252, 4.843, 11.385], [9.757, 2.136, 6.811], [6.9, 3.579, 5.089], [12.698, 2.386, 4.923], [5.168, 2.247, 2.399], [11.338, 7.898, 5.623]], "S": [[5.733, 12.245, 1.604], [11.252, 8.703, 7.709], [8.615, 9.599, 5.397], [11.023, 0.286, 6.77], [12.705, 6.134, 12.485], [4.818, 3.182, 4.381], [9.441, 11.81, 8.153], [12.228, 6.792, 1.537], [14.507, 3.535, 13.065], [11.957, 9.483, 4.17], [4.246, 12.923, 8.481], [9.321, 7.449, 12.471], [7.864, 12.602, 4.406], [6.98, 0.971, 2.347], [5.538, 3.862, 0.95], [11.927, 1.01, 3.309], [8.087, 4.54, 3.465], [13.15, 12.208, 2.536], [6.322, 0.888, 8.537], [2.56, 12.008, 2.321], [3.359, 8.128, 11.166], [4.801, 6.596, 3.42]], "Se": [[12.841, 6.072, 5.536], [12.276, 3.918, 9.476], [3.929, 6.388, 14.28], [7.485, 6.854, 0.767], [0.838, 13.176, 8.406], [9.077, 7.458, 5.032], [0.362, 11.507, 13.791], [10.397, 2.977, 12.607], [14.358, 6.113, 1.278], [2.151, 2.808, 13.162], [9.21, 2.826, 9.04], [11.302, 12.556, 14.184], [13.069, 1.193, 6.951], [3.179, 1.242, 1.574], [8.297, 0.667, 9.532], [0.378, 7.265, 5.376], [7.834, 1.469, 5.631], [2.653, 1.459, 9.59], [0.826, 14.455, 4.508], [0.702, 9.11, 2.17], [0.109, 3.603, 4.259], [14.517, 0.536, 0.647], [11.925, 8.681, 0.467], [5.238, 14.276, 12.096], [8.146, 10.35, 14.076], [0.344, 11.101, 5.497], [3.016, 11.183, 11.553], [8.365, 3.779, 13.461], [3.02, 3.285, 11.083], [10.815, 3.757, 5.391], [5.058, 8.694, 2.761], [14.101, 3.84, 0.653], [8.204, 14.414, 14.157], [6.595, 5.08, 6.889], [12.043, 9.673, 11.228], [9.317, 12.515, 2.724], [2.625, 9.599, 8.191], [9.828, 13.608, 12.668], [4.45, 13.881, 4.808], [2.575, 4.805, 7.1], [4.171, 6.369, 10.074], [9.594, 6.356, 10.572], [13.806, 0.041, 11.673], [14.285, 7.375, 8.819], [7.695, 8.429, 8.849], [5.969, 9.806, 13.401], [6.395, 5.993, 10.792]], "Te": [[13.121, 12.0, 8.446], [11.93, 13.902, 10.119], [2.74, 10.396, 5.787], [6.496, 3.555, 11.774], [14.457, 9.009, 10.796], [1.966, 7.43, 13.058], [0.065, 4.982, 9.527], [2.924, 13.366, 12.818], [6.024, 10.385, 8.89], [4.712, 3.665, 7.906], [7.961, 11.922, 10.088], [1.649, 2.606, 6.034]]}}, "structure_relaxed_by_dft": {"cubic_cell_side_angstrom": 14.594, "positions_angstrom": {"Ge": [[2.551, 11.9, 9.31], [14.288, 9.228, 4.359], [0.444, 11.44, 1.693], [6.427, 5.429, 2.264], [9.305, 9.641, 7.478], [5.423, 8.091, 0.53], [4.699, 0.21, 9.89], [13.472, 13.491, 13.859], [13.811, 14.44, 2.847], [2.724, 14.097, 3.201], [7.724, 12.418, 0.69], [11.492, 7.915, 12.831], [6.206, 13.634, 3.235], [11.262, 4.801, 11.437], [9.825, 2.254, 6.832], [6.953, 3.542, 5.058], [12.813, 2.444, 4.993], [5.14, 2.222, 2.461], [11.492, 7.858, 5.691]], "S": [[5.646, 12.349, 1.481], [11.323, 8.699, 7.759], [8.685, 9.458, 5.321], [11.128, 0.417, 6.903], [12.699, 6.061, 12.596], [4.828, 3.115, 4.475], [9.392, 11.856, 7.904], [12.268, 6.731, 1.512], [0.164, 3.573, 13.119], [12.086, 9.438, 4.217], [4.311, 13.058, 8.509], [9.327, 7.447, 12.486], [7.832, 12.518, 4.262], [6.974, 0.955, 2.348], [5.45, 3.834, 0.983], [12.019, 1.027, 3.428], [8.11, 4.448, 3.371], [13.191, 12.291, 2.654], [6.377, 0.882, 8.512], [2.504, 12.042, 2.356], [3.402, 8.272, 11.339], [4.845, 6.572, 3.434]], "Se": [[13.034, 6.054, 5.578], [12.348, 3.945, 9.507], [3.828, 6.445, 14.456], [7.442, 6.812, 0.669], [0.881, 13.306, 8.355], [9.26, 7.33, 5.036], [0.268, 11.551, 13.927], [10.363, 2.915, 12.582], [14.397, 6.094, 1.343], [2.337, 2.881, 13.229], [9.168, 2.983, 9.025], [11.305, 12.536, 14.178], [13.176, 1.33, 7.061], [3.15, 1.228, 1.628], [8.337, 0.817, 9.533], [0.48, 7.284, 5.426], [7.975, 1.46, 5.596], [2.663, 1.487, 9.68], [0.855, 14.526, 4.582], [0.693, 9.157, 2.202], [0.184, 3.583, 4.28], [14.527, 0.533, 0.694], [11.987, 8.636, 0.454], [5.298, 14.359, 12.134], [8.003, 10.467, 13.914], [0.382, 11.109, 5.596], [2.899, 11.372, 11.598], [8.441, 3.837, 13.594], [3.12, 3.347, 11.097], [10.904, 3.858, 5.407], [5.169, 8.683, 2.851], [14.219, 3.84, 0.617], [8.255, 14.517, 14.198], [6.691, 5.107, 6.815], [12.078, 9.626, 11.282], [9.256, 12.635, 2.569], [2.679, 9.723, 8.309], [9.859, 13.672, 12.708], [4.464, 13.88, 4.796], [2.575, 4.82, 7.252], [4.138, 6.48, 10.244], [9.644, 6.344, 10.597], [13.769, 0.1, 11.84], [14.453, 7.4, 8.906], [7.79, 8.45, 8.869], [5.805, 9.791, 13.464], [6.405, 6.11, 10.784]], "Te": [[13.253, 12.102, 8.582], [12.049, 14.068, 10.099], [2.805, 10.479, 5.896], [6.526, 3.764, 11.958], [14.503, 8.994, 10.907], [1.959, 7.623, 13.2], [0.053, 5.011, 9.685], [2.956, 13.583, 12.834], [6.164, 10.414, 9.098], [4.797, 3.768, 7.916], [8.239, 11.922, 10.048], [1.646, 2.656, 6.183]]}}, "run_times": ["melt and quench on a learned NEP in LAMMPS, and an anneal on PET-MAD-S 1.6, 6 runs (100 atoms): 669 to 702 s each on 4 vCPUs (Intel Xeon).", "r²SCAN+rVV10 relaxation in VASP, 6 runs (100 atoms): 586 to 2,156 s each on 16 vCPUs (AMD EPYC, Intel Xeon).", "r²SCAN response to a field in VASP, 4 runs (100 atoms): 1,175 to 2,060 s each on 16 vCPUs (AMD EPYC, Intel Xeon).", "r²SCAN+rVV10 force constants in VASP, 4 runs (100 atoms): 588 to 772 s each on 16 vCPUs (AMD EPYC, Intel Xeon).", "r²SCAN+rVV10 elastic constants in VASP, 6 runs (100 atoms): 886 to 1,563 s each on 16 vCPUs (AMD EPYC, Intel Xeon).", "HSE06 levels in VASP, 4 runs (100 atoms): 143 to 234 s each on 16 vCPUs (AMD EPYC, Intel Xeon).", "r²SCAN optical spectrum in VASP, 4 runs (100 atoms): 393 to 608 s each on 16 vCPUs (AMD EPYC, Intel Xeon)."]}